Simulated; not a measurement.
{"formula": "MgCoRhSn", "space_group": "F-43m", "property": "relaxed structure and formation energy", "method": {"name": "r²SCAN", "program": "dft", "known_error": "On magnetic metals in our tests, it missed measured formation enthalpies by 0.08 eV per atom and volumes by 2% on average. Its competing phases and elements may have used any of our builds. Put on one zero, their energies agreed within 0.13 meV per atom in nine of ten, but about one magnetic run in fifty ended in another state."}, "notes": ["A learned potential took the relaxation's first steps, and DFT finished it. No distortion of lower symmetry was looked for, except any that an order of spins or orbitals brings, so the crystal may be unstable against one.", "The values with spin–orbit coupling rest on a further run, with no atom moved and the spins started along c. All the others leave it out.", "The hull is built from a list of measured and predicted phases of these elements, in the same method. Most of those were relaxed by a learned potential and then loosely by DFT, which in a few left the potential's cell as it was.", "In our tests the cohesive energies of 22 transition metals missed by 0.4 eV per atom on average, and a compound carries its elements' errors in proportion.", "The states at the Fermi level are averaged over about 0.1 eV.", "Our list of phases has no other structure of this formula, so none was compared.", "r²SCAN puts the magnetic metals Cr, Fe and Co too low in energy beside many of their compounds, so one that has been made can seem unstable, most of all where that element is among its competing phases. In our tests, the formation energies of CoSb, Co₂P, Zr₂Co, HfCo₂, FeGe, FeSi and Cr₃Si lay about 0.1 to 0.2 eV per atom above measured ones, but those of Pt's alloys with Cr or Fe (CrPt₃, FePt, FePt₃ and Fe₃Pt) lay about as far below. r²SCAN puts grey tin, the reference for Sn, about 0.1 eV per atom too far below white tin, the metal (against the real difference in Mehl et al., arXiv:2010.07168). So a metal's formation energy can be about 0.1 eV too high for each Sn atom, as our fit to measured intermetallics also finds, with a wide scatter. That changes its energy above the hull only where elemental Sn is a competing phase.", "r²SCAN can give a metal moments that are too large, or that the real one lacks, and can choose the wrong order."], "caution": "Some of these results are doubtful; see the notes after them.", "values": {"formation_energy_eV_per_atom": -0.327, "energy_above_hull_meV_per_atom": 60, "cohesive_energy_eV_per_atom": 4.11, "band_gap_eV": 0.0, "states_at_fermi_level_per_eV_per_atom": 0.25, "unenhanced_sommerfeld_coefficient_mJ_per_K2_per_mol_of_atoms": 0.59, "density_g_per_cm3": 8.37, "volume_Å3_per_atom": 15.12, "magnetic_order": "antiferromagnetic", "kind_of_order_is_decided_in_this_method": true, "net_moment_μB_per_formula_unit": 0.0, "formation_energy_with_spin_orbit_eV_per_atom": -0.324, "band_gap_with_spin_orbit_eV": 0.0, "states_at_fermi_level_with_spin_orbit_per_eV_per_atom": 0.25, "dimensions_of_bonding": 3, "is_polar": false, "nearest_neighbours_Å": {"Co–Sn": 2.7, "Mg–Co": 2.7, "Mg–Rh": 2.7}, "neighbours": {"Mg": "4 Co at 2.70 Å, 4 Rh at 2.70 Å and 6 Sn at 3.12 Å", "Co": "4 Mg at 2.70 Å, 4 Sn at 2.70 Å and 6 Rh at 3.12 Å", "Rh": "4 Mg at 2.70 Å, 4 Sn at 2.70 Å and 6 Co at 3.12 Å", "Sn": "4 Co at 2.70 Å, 4 Rh at 2.70 Å and 6 Mg at 3.12 Å"}, "lowest_mixture_of_other_formulas": [{"formula": "MgRhSn2", "space_group": "Cmcm", "share_of_atoms": 0.25, "formation_energy_eV_per_atom": -0.402, "structure_is_by_analogy": true}, {"formula": "MgRh2Sn", "space_group": "Fm-3m", "share_of_atoms": 0.25, "formation_energy_eV_per_atom": -0.668, "structure_is_from": "the Materials Project"}, {"formula": "Mg2RhSn", "space_group": "P6_3/mmc", "share_of_atoms": 0.25, "formation_energy_eV_per_atom": -0.479, "structure_is_from": "OQMD"}, {"formula": "Co", "share_of_atoms": 0.25}], "energy_above_that_mixture_meV_per_atom": 60}, "structure": {"cell": {"a": 6.231}, "sites": [["Mg", "4a", 0, 0, 0], ["Co", "4c", 0.25, 0.25, 0.25], ["Rh", "4d", 0.75, 0.75, 0.75], ["Sn", "4b", 0.5, 0.5, 0.5]], "relaxed_in": "r²SCAN", "before_relaxation": {"source": "a calculated one from the Open Quantum Materials Database", "space_group": "F-43m", "cell": {"a": 6.227}, "sites": [["Mg", "4a", 0, 0, 0], ["Co", "4c", 0.25, 0.25, 0.25], ["Rh", "4d", 0.75, 0.75, 0.75], ["Sn", "4b", 0.5, 0.5, 0.5]]}}, "notes_on_the_results": {"notes": ["The formation energy is relative to hcp Mg, ferromagnetic fcc Co (lower in r²SCAN than its usual form), fcc Rh and grey Sn.", "In its magnetic order, a distortion strains the crystal by up to 1.4%, which is averaged out in the structure that is given.", "Its electrons could fill whole bands, but these overlap the next by at least 0.75 eV."]}, "run_times": {"relaxation_and_ground_state": ["The learned potential PET-OMat, first guess at the structure, which DFT may not use (4 atoms): 8 s on 4 vCPUs (AMD EPYC).", "r²SCAN single point, 7 runs: from 5 s (4 atoms, 8×8×8 k-mesh, light settings) to 33 s (16 atoms, 128 k-points, spin-polarised, light settings) on 4 vCPUs (AMD EPYC), summing to 1.9 min.", "r²SCAN single point, 2 runs (spin-polarised): 21 s (8 atoms, 2,048 k-points) and 56 s (16 atoms, 1,024 k-points) on 16 vCPUs (AMD EPYC).", "r²SCAN relaxation (4 atoms, 9×9×9 k-mesh, spin-polarised, 4 steps): 12 s on 4 vCPUs (AMD EPYC).", "r²SCAN relaxation, 3 runs (spin-polarised): from 11 s (4 atoms, 15×15×15 k-mesh, 4 steps) to 53 s (8 atoms, 2,048 k-points, 6 steps) on 16 vCPUs (AMD EPYC), summing to 87 s.", "r²SCAN single point with band energies (16 atoms, 1,024 k-points, bands at 100 k-points, spin-polarised): 88 s on 16 vCPUs (AMD EPYC).", "r²SCAN single point with density of states (16 atoms, 75 k-points, 600-point k-mesh for the density of states, spin-polarised): 25 s on 16 vCPUs (AMD EPYC).", "r²SCAN+SOC single point with density of states (16 atoms, 75 k-points, 600-point k-mesh for the density of states): 64 s on 16 vCPUs (AMD EPYC).", "Together these used 1.7 vCPU-hours."]}}